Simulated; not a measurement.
{"formula": "Sc(TeO3)F", "space_group": "Pnna", "property": "dielectric response", "method": {"name": "r²SCAN perturbation theory, at 0 K", "program": "dft", "known_error": "In our tests against measurements, in r²SCAN, electronic permittivities under 5, in transition metals' compounds, were typically 10% off (4 crystals), and static ones under 20 were 4% off (85, mostly measured at room temperature)."}, "notes": ["The indices and the reflectance, at normal incidence, hold well below the gap and above the vibrations, and the polarisability is by Clausius and Mossotti's relation. A single permittivity is a mean over directions, and the single index and the reflectance follow from the mean electronic permittivity. The principal indices are listed lowest first, and the birefringence is their spread.", "Tensors have x along a and y in the plane of a and b, and a Born tensor is that of the atom at its site's listed position, with a row for each direction of the field. An element's sites are numbered in the structure's order.", "The listed frequencies are harmonic, at Γ and transverse, with each degenerate set given once. Stability away from Γ wasn't calculated.", "The values leave out spin–orbit coupling.", "The remaining notes are on the crystal's structure and ground state.", "The gap in r²SCAN is typically 20 to 30% too narrow, by our tests."], "caution": "Some of these results are doubtful; see the notes after them.", "structure": {"cell": {"a": 5.796, "b": 22.125, "c": 5.538}, "sites": [["Sc", "4c", 0.25, 0, 0.1776], ["Sc", "4d", 0.072, 0.25, 0.25], ["Te", "8e", 0.2067, 0.6076, 0.8046], ["O", "8e", 0.0455, 0.1606, 0.3508], ["O", "8e", 0.0561, 0.5505, 0.5948], ["O", "8e", 0.1367, 0.5608, 0.0749], ["F", "8e", 0.1849, 0.7315, 0.5019]], "relaxed_in": "r²SCAN", "starting_structure": "a measured one from the Crystallography Open Database"}, "values": {"static_permittivity": 12.2, "electronic_permittivity": 3.66, "ionic_permittivity": 8.57, "refractive_index": 1.91, "principal_refractive_indices": [1.882, 1.913, 1.942], "birefringence": 0.06, "reflectance_below_the_gap": 0.098, "electronic_polarisability_Å3_per_formula_unit": 9.96, "static_permittivity_tensor": [[11.1, 0, 0], [0, 14.4, 0], [0, 0, 11.2]], "electronic_permittivity_tensor": [[3.54, 0, 0], [0, 3.77, 0], [0, 0, 3.66]], "born_charges_e": [{"site": "Sc1", "mean": 4.08, "tensor": [[3.79, 0.17, 0], [0.19, 3.98, 0], [0, 0, 4.47]]}, {"site": "Sc2", "mean": 4.39, "tensor": [[3.61, 0, 0], [0, 5.85, -0.63], [0, -0.37, 3.71]]}, {"site": "Te", "mean": 3.74, "tensor": [[3.85, 0.09, 0.68], [-0.33, 3.54, 0.48], [0.77, 0.6, 3.84]]}, {"site": "O1", "mean": -2.24, "tensor": [[-2.03, -0.37, -0.63], [-1.02, -3.29, 0.51], [-0.34, 0.51, -1.4]]}, {"site": "O2", "mean": -2.23, "tensor": [[-2.17, -0.66, 0.01], [-0.72, -2.09, -0.7], [-0.37, -1.31, -2.43]]}, {"site": "O3", "mean": -2.07, "tensor": [[-1.78, 0.43, -0.16], [0.27, -1.89, 0.99], [0.08, 1.15, -2.54]]}, {"site": "F", "mean": -1.44, "tensor": [[-1.57, -0.07, 0.9], [0.01, -1.18, 0.07], [0.85, 0.14, -1.56]]}], "infrared_active_frequencies_cm-1": [17, 49, 58, 71, 99, 105, 108, 108, 129, 138, 139, 154, 173, 174, 174, 179, 183, 195, 199, 211, 245, 251, 259, 271, 274, 285, 291, 299, 310, 321, 361, 368, 384, 390, 409, 413, 422, 435, 446, 449, 450, 459, 489, 578, 593, 606, 655, 663, 755, 797, 809, 829], "permittivity_that_each_adds": [0.09, 0.09, 0.14, 0.22, 0.08, 0.07, 0.04, 0.2, 0.92, 0.02, 0.03, 0.01, 0.09, 0.36, 0.01, 0.02, 0.28, 0.07, 0.08, 0.01, 0.06, 0.04, 0.28, 0.64, 0.99, 0.11, 0.15, 0.12, 0.05, 0.0, 0.79, 0.01, 0.0, 0.05, 0.95, 0.06, 0.0, 0.0, 0.19, 0.0, 0.04, 0.1, 0.35, 0.1, 0.1, 0.05, 0.28, 0.07, 0.04, 0.06, 0.02, 0.0], "other_optical_frequencies_cm-1": [32, 38, 53, 60, 86, 88, 89, 99, 100, 105, 105, 107, 127, 127, 128, 132, 135, 141, 145, 152, 155, 157, 166, 166, 174, 185, 193, 195, 197, 219, 221, 228, 230, 231, 234, 237, 246, 248, 255, 255, 268, 273, 275, 283, 285, 290, 321, 324, 331, 332, 335, 349, 357, 359, 359, 371, 380, 386, 386, 386, 388, 403, 413, 424, 424, 444, 449, 451, 477, 483, 489, 494, 533, 541, 603, 627, 653, 653, 654, 660, 697, 714, 755, 766, 774, 780, 799, 822, 822], "highest_polar_longitudinal_frequency_cm-1": 839}, "ground_state": {"method": "r²SCAN", "program": "dft", "energy_above_hull_meV_per_atom": 0, "magnetic_order": "none"}, "notes_on_the_results": {"notes": ["Of the 8.57 that the ions add to the mean permittivity, 0.99 comes from the vibration at 274 cm⁻¹ (kinetic energy 66% O and 20% Sc), 0.95 from that at 409 cm⁻¹ (62% O, 21% Sc and 11% Te) and 0.92 from that at 129 cm⁻¹ (47% F, 25% O, 15% Sc and 13% Te). The lowest vibration that adds 0.1 or more is at 58 cm⁻¹ (48% Te, 24% Sc, 15% F and 13% O), and adds 0.14. The polar vibrations' mean frequency, weighted by what each adds and taken over inverse squares, is 169 cm⁻¹. That leaves out those under 49 cm⁻¹, which together add only 0.09.", "The lowest optical vibration's kinetic energy is 54% F, 29% Te and 11% O, and the highest one's 88% O.", "The lowest frequency is too near zero to tell whether the crystal would distort, since for such a vibration a real one under 20 cm⁻¹ can't be told from an imaginary one.", "The structure's symmetry forbids piezoelectricity."]}, "run_times": {"this_property": ["r²SCAN DFPT Γ-point phonons, permittivity and Born charges with their ground state (48 atoms, 18 k-points, further k-points of its own for the field's response): 3.6 min on 16 vCPUs (AMD EPYC)."]}}